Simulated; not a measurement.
{"step": "H2* → 2 H*", "face": "Rh(211)", "about": "Part of a network of reactions for the thermal atomic layer deposition of Rh on itself. The slab was cut from the crystal at rev-vdW-DF2's lattice (a = 3.811 Å), and is 8.4 Å thick, with its lowest 50% of atoms held. It has (111) terraces three atoms wide, between (100) steps. In rev-vdW-DF2's tests of this slab with Cl, CO and an adatom, a finer k-mesh than the energies' moved an energy of adsorption by up to 0.02 eV (1.3%), a wider cell (where the site was the same) by 0.006 eV (0.4%), and more held layers by 0.03 eV (1.7%), where the percentages are of those energies' mean size. The clean slab has no moment in rev-vdW-DF2, but r²SCAN+rVV10 has a magnetic state that is 2 meV an atom lower, which isn't used.", "method": "Plane-wave PAW DFT in our DFT code. rev-vdW-DF2 made the structures and vibrations, from starts that learned potentials proposed, and r²SCAN+rVV10, optB88-vdW and RPBE are single points on those structures. optB88-vdW is close kin to rev-vdW-DF2, so their agreement shows little, and RPBE has no dispersion, so it binds large fragments too weakly. A star marks what is adsorbed. Each fragment is alone in its cell on a clean face, where a film that grows is crowded and rough. Energies are electronic, with no zero-point energy unless they say so. The slab is Rh72, with its lowest 36 atoms held, in a cell of 1.07 nm² by 22.5 Å, with a dipole correction. Its k-mesh is 2×2 shifted for structures and 3×3 for energies, which are extrapolated from a Gaussian smearing of 0.2 eV. Each energy had a search for lower electronic states. rev-vdW-DF2's also tested for a magnet, and the other methods have spin only where it found one. Wavenumbers are with the slab held still, so by the reduced mass the stretch of a bond to one of its atoms is too low, by up to about half where that atom is much the lighter. Reactants and products are each at their lowest found, and apart, from runs that aren't among those timed here. For a metal complex that any cycle doses, a whole silane, H2, O2, O3 and N2O, that is only among the forms in which it lands from the gas. Free molecules and solids were relaxed in rev-vdW-DF2 too, in cells and meshes of their own, and each method has one cutoff for them and the slab. Atoms count as bonded within 1.22 times the sum of their covalent radii plus 0.1 Å, and hollows of different stacking aren't told apart.", "search": "The learned potential PET-MAD began 18 scans and 40 guesses with the bonds half made, and refined the lowest, which it also tried at 24 other places. Another learned potential climbed from 32 copies of the lowest tops. DFT tried 2 of the lowest paths, and a lower one may exist. Moves between sites and conformers are taken to be faster than the step. One calculator jumped between all these structures, which is the likely cause of any warning on its trajectory's energy.", "known_errors": ["Against 15 barriers of small molecules on Ru, Rh, Ir and NiAl, derived from measurements (three are those of functionals that match molecular beams, one of them RPBE), the mean absolute error was 0.41 eV (46% of the mean size) in rev-vdW-DF2, 0.50 (55%) in r²SCAN+rVV10, 0.35 (39%) in optB88-vdW and 0.16 (18%) in RPBE. On average rev-vdW-DF2 put the 7 from the gas 0.56 eV (77%) too low, the 5 splittings on the surface 0.29 eV (31%) too low and the 3 recombinations 0.28 eV (22%) too high. In rev-vdW-DF2, 29 differences between them of over 0.2 eV (0.87 on average) were 58% off, and 86% had the right sign. So rev-vdW-DF2 missed our pass mark (0.2 eV and 25%, with differences under 50% off and 85% right in sign). RPBE met it. Trends between faces are barely tested. No measured case had a halogen, a precursor or a large ligand, or was on Mo or a silicide.", "A random 162 steps were searched again on PET-MAD alone, about three times as hard and from another seed. In rev-vdW-DF2 its top was over 0.1 eV lower (about 14% of a typical barrier) in 24, and that much higher in 11. Only 10 of the lower ones were converged saddles that lead to the products, and those were at most 0.5 eV lower.", "As a test of the program alone, VASP made r²SCAN+rVV10 single points on the same structures for 1099 steps of smaller fragments without spin. Its barriers differed from our DFT code's by a mean 0.004 eV (0.6% of their mean size), and by at most 0.03."], "outcome": "The top is a saddle that was converged on DFT's forces, with a negative curvature along its mode. DFT relaxations from its two sides gave the structures before and after it. Those could stop at 0.05 eV/Å, so either may be a shelf and no true minimum.", "top_above_the_reactants_eV": {"rev-vdW-DF2": 0.01, "r²SCAN+rVV10": 0.0, "optB88-vdW": 0.03, "RPBE": 0.02, "range": "0.03 eV, of values near zero (0.03 eV without RPBE)"}, "top_above_the_free_molecule_eV": {"rev-vdW-DF2": -0.58, "r²SCAN+rVV10": -0.76, "optB88-vdW": -0.5, "RPBE": -0.36, "range": "0.40 eV, 73% of their mean size (0.26 eV without RPBE)", "signs": "agree"}, "reaction_energy_eV": {"rev-vdW-DF2": -0.54, "r²SCAN+rVV10": -0.6, "optB88-vdW": -0.52, "RPBE": -0.48, "range": "0.12 eV, 22% of their mean size (0.08 eV without RPBE)", "signs": "agree"}, "rates": {"about": "By transition-state theory, at kT/h over the highest in free energy of the top and the two sides, with no tunnelling, diffusion or count of equivalent paths. Where two fragments meet, a constant is per site, and is to be multiplied by both coverages. The adsorbate's atoms vibrate harmonically on a rigid slab, with imaginary modes and those under 50 cm⁻¹ raised to that, which understates the entropy of what is loosely bound.", "°C": [200, 300, 400], "forward": {"rev-vdW-DF2_zero_point_change_to_the_top_eV": -0.06, "rev-vdW-DF2_prefactor_over_the_top_at_300_°C_per_s": "5.4e+12", "log10_rate_constant_per_s": {"rev-vdW-DF2": [13.0, 13.1, 13.1], "r²SCAN+rVV10": [13.0, 13.1, 13.1], "optB88-vdW": [13.0, 13.1, 13.1], "RPBE": [13.0, 13.1, 13.1], "range": [0.0, 0.0, 0.0], "range_without_RPBE": [0.0, 0.0, 0.0]}}, "backward": {"rev-vdW-DF2_zero_point_change_to_the_top_eV": -0.05, "rev-vdW-DF2_prefactor_over_the_top_at_300_°C_per_s": "1.9e+13", "log10_rate_constant_per_s": {"rev-vdW-DF2": [7.6, 8.8, 9.6], "r²SCAN+rVV10": [6.9, 8.2, 9.1], "optB88-vdW": [7.7, 8.9, 9.6], "RPBE": [8.2, 9.3, 10.0], "range": [1.3, 1.1, 0.9], "range_without_RPBE": [0.8, 0.7, 0.5]}}, "from_the_gas": {"about": "Of an ideal gas that is trapped at every collision, and then either leaves or takes this step, on 15 sites a nm².", "collisions_per_site_and_s_at_10_Pa": [57000.0, 52000.0, 48000.0], "log10_chance_per_collision": {"rev-vdW-DF2": [0.0, 0.0, 0.0], "r²SCAN+rVV10": [0.0, 0.0, 0.0], "optB88-vdW": [0.0, 0.0, 0.0], "RPBE": [0.0, 0.0, 0.0], "range": [0.0, 0.0, 0.0], "range_without_RPBE": [0.0, 0.0, 0.0]}}}, "in_rev-vdW-DF2": {"apart": {"H2*": "H to 1 Rh (×2)", "H*": "H to 2 Rh"}, "along_the_path": {"before": {"eV_against_the_top_on_the_structures_mesh": -0.01, "parting_H1–H2_Å": 0.92, "bonded": "H to 1 Rh (×2)"}, "top": {"eV_against_the_top_on_the_structures_mesh": 0.0, "parting_H1–H2_Å": 1.06, "bonded": "H to 1 Rh (×2)"}, "after": {"eV_against_the_top_on_the_structures_mesh": -0.53, "parting_H1–H2_Å": 2.69, "bonded": "H to 2 Rh (×2)"}}, "at_the_top": {"bonds_to_the_slab_Å": {"H1–Rh(s)": [1.69], "H2–Rh(s)": [1.65]}, "bader_charge_e": -0.06, "bader_charges_e": {"H1": -0.03, "H2": -0.03}, "work_function_eV": {"clean": 5.15, "with_it": 5.12}, "d_band_centre_of_the_bonded_atoms_when_clean_eV": -1.6, "largest_move_of_a_slab_atom_Å": 0.07, "wavenumbers_cm-1": "427i 184 343 385 1679 1887", "structure_Å": "H1 0.00 0.00 1.35; H2 0.85 -0.54 1.67; Rh(s) 0.67 -0.85 0.06"}}, "doubts": ["Some of these results are doubtful; see the notes after them."], "notes_on_the_results": {"doubts": ["On PET-MAD the molecule broke as it landed in 13 of 40 tries, so it probably also has a faster way to split than this one."]}, "run_times": ["a search for a fragment's poses with the learned potential PET-MAD (74 atoms): 279 s on 16 vCPUs (AMD EPYC).", "a search for a step's saddles with the learned potential PET-MAD (74 atoms): 932 s on 16 vCPUs (AMD EPYC).", "rev-vdW-DF2 search for a saddle and its ends in our DFT code, with the learned potential PET-MAD choosing the steps (74 atoms): 548 s on 16 vCPUs (AMD EPYC).", "rev-vdW-DF2 relaxation of a slab in our DFT code (72 atoms): 34 s on 16 vCPUs (AMD EPYC).", "rev-vdW-DF2 single point on a slab in our DFT code, with a search for lower electronic states, 3 runs (72 to 74 atoms): 15 to 287 s each on 16 vCPUs (AMD EPYC).", "r²SCAN+rVV10 single point on a slab in our DFT code, with a search for lower electronic states, 2 runs (72 to 74 atoms): 139 to 175 s each on 16 vCPUs (AMD EPYC).", "optB88-vdW single point on a slab in our DFT code, with a search for lower electronic states, 2 runs (72 to 74 atoms): 33 to 39 s each on 16 vCPUs (AMD EPYC).", "RPBE single point on a slab in our DFT code, with a search for lower electronic states, 2 runs (72 to 74 atoms): 34 to 38 s each on 16 vCPUs (AMD EPYC).", "searches for saddles and their ends with a learned potential, and not DFT (74 atoms): 9 s on one shared H100.", "rev-vdW-DF2 force constants of an adsorbate by finite differences in our DFT code (74 atoms): 134 s on 16 vCPUs (AMD EPYC)."]}